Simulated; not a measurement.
{"formula": "CsBaAs", "space_group": "Pnma", "property": "Bader charges", "method": {"name": "r²SCAN+rVV10, with Bader's analysis of the density", "program": "our DFT code", "known_error": "In our tests on over 100 crystals, our DFT code's and VASP's mean charges of an element differed by 0.01 e in the median, and by about 0.3 e at most, in perchlorates, where our DFT code's match a calculation with all the electrons."}, "notes": ["A Bader charge is not an oxidation state: in a salt it's usually smaller, and in an alloy it also counts how the atoms share the space.", "Our own script averages the atoms' charges, and gives any maximum of the density on a bond between two like atoms of a non-metal or metalloid to those atoms.", "The remaining notes are on the crystal's structure and ground state.", "The gap in r²SCAN+rVV10 is typically 20 to 30% too narrow, by our tests."], "values": {"mean_charges_e": {"Cs": 0.64, "Ba": 1.24, "As": -1.88}, "mean_basin_volumes_Å3": {"Cs": 40.2, "Ba": 31.2, "As": 49.5}}, "structure": {"cell": {"a": 9.326, "b": 5.536, "c": 9.364}, "sites": [["Cs", "4c", 0.0109, 0.25, 0.1673], ["Ba", "4c", 0.1533, 0.25, 0.585], ["As", "4c", 0.303, 0.25, 0.8993]], "relaxed_in": "r²SCAN+rVV10", "starting_structure": "a calculated one from the Open Quantum Materials Database"}, "ground_state": {"method": "r²SCAN+rVV10", "program": "our DFT code", "energy_above_hull_meV_per_atom": 0, "magnetic_order": "none"}, "run_times": {"this_property": ["Our DFT code, r²SCAN+rVV10 single point with Bader charges (12 atoms, 90 k-points): 88 s on 4 vCPUs (Intel Xeon)."]}}